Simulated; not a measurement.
{"material": "amorphous Sn₅₃Ga₂₅In₂₂ oxide", "nominal_atomic_percent": {"Ga": 9.04, "In": 7.96, "O": 63.83, "Sn": 19.17}, "how_its_cells_were_made": "The learned potential PET-MAD-S 1.6 cooled 6 melts of about 100 atoms (starting temperature 3500 to 4400 K) at 78 to 97 K/ps, with its pressure corrected to DFT's, to 45% of their starting temperature, and then to 300 K in a few ps. VASP, in r²SCAN+rVV10 without spin, then relaxed each glass's atoms and volume at 0 K. Springs kept the hot anions from pairing. So fast a quench leaves more disorder than a real glass has, and the composition may really crystallise or unmix.", "cell": "Number 4 of 6. One cell's values scatter about the glass's.", "atoms_in_the_cell": {"Ga": 9, "In": 9, "O": 65, "Sn": 19}, "structure": {"method": "A learned potential's quench, last relaxed in r²SCAN+rVV10 by our DFT code.", "cubic_cell_side_angstrom": 10.983, "positions_angstrom": {"Ga": [[3.42, 5.31, 1.35], [0.21, 10.91, 2.23], [7.7, 9.58, 7.8], [8.84, 7.09, 9.04], [8.76, 4.75, 0.43], [9.39, 1.73, 0.09], [8.12, 6.96, 5.89], [9.99, 9.56, 5.4], [6.74, 5.89, 2.08]], "In": [[5.07, 0.73, 8.76], [0.52, 4.88, 10.05], [3.16, 2.52, 5.94], [0.52, 7.55, 7.55], [2.67, 5.97, 4.54], [0.22, 5.0, 2.36], [8.98, 7.8, 2.66], [10.7, 1.88, 4.49], [4.9, 8.82, 6.31]], "O": [[1.88, 2.77, 0.73], [5.25, 4.8, 8.4], [0.64, 9.23, 6.25], [2.0, 8.84, 8.5], [8.11, 2.98, 0.24], [6.89, 8.36, 6.63], [3.66, 4.56, 5.79], [9.45, 7.1, 7.24], [0.01, 3.91, 4.08], [6.77, 0.22, 7.67], [2.17, 0.48, 5.61], [4.86, 6.26, 1.99], [6.52, 1.19, 1.83], [10.12, 10.79, 3.98], [1.26, 1.34, 3.14], [4.07, 7.21, 7.57], [6.63, 4.86, 0.36], [1.93, 3.34, 9.19], [1.6, 6.23, 8.88], [4.34, 3.57, 1.49], [9.02, 5.25, 5.18], [0.07, 6.96, 3.0], [7.22, 10.85, 4.58], [3.17, 0.4, 9.95], [2.56, 8.6, 0.24], [1.01, 0.73, 8.31], [8.58, 2.2, 4.05], [1.07, 2.92, 6.17], [2.4, 4.54, 2.91], [4.05, 10.36, 7.37], [1.56, 9.74, 2.83], [2.86, 7.43, 3.07], [5.26, 2.44, 10.18], [6.67, 4.14, 2.91], [7.96, 8.89, 9.51], [10.51, 8.9, 1.32], [1.09, 6.26, 5.87], [7.1, 7.24, 0.46], [9.7, 1.04, 1.8], [1.65, 6.04, 0.85], [4.0, 2.26, 7.78], [10.53, 4.36, 7.84], [3.77, 1.87, 4.07], [6.84, 7.37, 3.29], [5.12, 9.19, 1.64], [8.89, 0.2, 10.19], [4.32, 9.58, 4.37], [5.59, 10.54, 10.45], [10.5, 4.01, 0.75], [9.09, 8.12, 4.73], [0.65, 10.97, 0.27], [6.74, 2.73, 6.03], [3.46, 0.52, 1.9], [9.03, 10.36, 6.77], [6.73, 5.61, 5.69], [8.7, 5.76, 2.02], [4.92, 7.94, 10.02], [10.64, 2.33, 9.81], [7.23, 6.37, 8.57], [9.55, 5.78, 10.11], [4.51, 7.04, 5.06], [8.03, 9.66, 1.78], [10.47, 8.21, 9.37], [9.62, 1.95, 6.42], [3.88, 5.44, 10.43]], "Sn": [[2.94, 10.91, 3.81], [5.04, 5.71, 6.65], [1.37, 7.93, 1.81], [5.94, 6.2, 9.99], [2.88, 2.54, 2.39], [10.13, 9.73, 10.5], [6.75, 9.16, 0.29], [8.03, 0.48, 2.89], [7.79, 1.03, 6.08], [10.96, 2.41, 7.82], [10.81, 4.76, 5.89], [3.93, 3.64, 9.29], [7.55, 3.93, 4.67], [3.09, 7.43, 9.45], [3.82, 10.19, 0.45], [4.88, 7.92, 3.19], [1.54, 1.5, 10.26], [6.2, 2.93, 1.01], [2.04, 10.36, 7.26]]}}, "density": {"method": "The volume that VASP's r²SCAN+rVV10 gave after the learned potential's quench.", "known_error": "It was 4% from the measured density (root mean square) in 45 oxide glasses and dense films.", "g_per_cm3": 6.21}, "thermal_conductivity": {"method": "Calculated by the harmonic theory of Allen and Feldman, in r²SCAN+rVV10 without spin, by our plane-wave PAW DFT code. That relaxed the cell's atoms again at its volume, to 0.003 eV/Å, and found its force constants by perturbation theory, at 500 eV and Γ. They were interpolated to 4×4×4 wavevectors, with the long-ranged forces of the Born charges. A mode's diffusivity sums its couplings to the others by the heat flux, and we gave that sum's delta function a Gaussian's standard deviation of 1 meV, which is four spacings of the lower half of the modes. The modes have Bose–Einstein statistics, and the structure is frozen at every temperature. Anharmonicity, the long free paths of sound waves, any electrons' heat and a film's interfaces are left out.", "known_error": "It usually reads low, and it failed its check on films. For about 55 bulk oxide glasses at room temperature, it gave a median 0.8 of the measured value, and 0.65 to 1.1 for eight in ten. About a quarter of those were measured as diffusivities, which we multiplied by our own heat capacities. For 19 oxide and nitride films the median was 0.8 too, but that range was 0.5 to 1.6, and it predicted the changes between one laboratory's films no better than assuming none. In–Zn and In–Ga–Zn oxides read 0.45 to 0.75, and no oxide of Hf or Zr could be checked. Other temperatures are nearly unchecked, and the cold values can be much lower still, as Si₃N₄'s was at 100 K.", "at_300_k_w_per_m_k": 0.778, "along_x_y_and_z_at_300_k_w_per_m_k": [0.745, 0.795, 0.795], "by_temperature_w_per_m_k": {"100 K": 0.44, "150 K": 0.577, "200 K": 0.669, "250 K": 0.733, "300 K": 0.778, "400 K": 0.833, "500 K": 0.863, "600 K": 0.881}}, "dielectric_response": {"method": "Perturbation theory in r²SCAN+rVV10 by our DFT code, on a shifted 2×2×2 mesh, with the ions' part from the harmonic modes at Γ. One soft mode can dominate that part in a cell.", "known_error": "These weren't themselves checked against measurements. In 356 oxide cells both constants were a median 2% above those of a method in VASP, whose static constant erred by about 25% against measured oxides. That one was 1.6 to 1.8 times too high for five of nine films with much La or Zr, and only 0.4 to 0.6 of the four highest measured constants, those of Nb₂O₅, SrTa₂O₆, LaLuO₃ and a bismuth borate.", "electronic_dielectric_constant": 4.1, "static_dielectric_constant": 14.8, "mean_born_charges_e": {"Ga": 3.07, "In": 3.37, "O": -2.06, "Sn": 3.98}}, "run_times": ["r²SCAN+rVV10 relaxation, perturbation theory with a field and Allen–Feldman sums in our DFT code (102 atoms): 728 s on 16 vCPUs (AMD EPYC)."]}